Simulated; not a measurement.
{"material": "amorphous SiO₂/largely crystalline HfO₂ with an oxide layer of Sc, at 3.6×10¹⁴ cations/cm²", "family": "thinner and thicker dipole layers between amorphous silica and largely crystalline hafnia", "design": {"dopant": "Sc", "codopant": null, "share": 50, "cations": 4}, "added_cations_1e14_per_cm2": {"Sc": 3.63}, "method": "Learned potentials made this structure. NEP89 quenched the two films, and PET-MAD relaxed them, and then, with every mass set to 25 u, melted the middle of the stack at 5000 K, held it at 3200 K for 4.5 ps, cooled it to 1400 K in 9 ps and then to 100 K, and relaxed it. r²SCAN at 500 eV (PAW, Γ point, dipole correction) then relaxed it for up to 12 steps, towards 0.12 eV/Å. Atoms tagged 0 stayed where the potentials put them, and those tagged 2 moved as one body. The undoped stacks' and crystalline oxides' values were calculated beforehand in the DFT code, with the same PAW files. A threshold shift is the vacuum step of a blank, which is the same stack with a layer of HfO₂, less this stack's. The blank's layer has as many cations as this one. What HSE06 adds to the blank is taken from a blank with eight. No cell was tested for whether bonds still join the silica to the hafnia.", "check_against_measurements": "At this dose the method failed its check. With La, Al and Y, mean shifts from the blank were 0.165 V off, where predicting no shift gives 0.166, though the three came out in the measured order. From the stack with no layer, which wasn't the check's zero, they were 0.05 V off. The measured values were interpolated or scaled from other doses, and the other elements and quantities are unchecked at this one. Measured with Sc alone, in other stacks: −0.05 V for a whole film of its oxide, with fixed charge taken out (Adachi et al., ECS Transactions 11(4), 157, 2007).", "limits": "There is no silicon channel, gate metal or fixed charge, and the layer was put at the interface by hand. The potentials have no explicit long-range electrostatics. PET-MAD's energies favour large dipoles more than r²SCAN's do, so it probably exaggerates differences between layers. The slab's free faces can set its gap. The melt's height is fixed by an assumed volume for each oxide, which the added thickness mostly repeats.", "note": "This is one small glass. Its step scatters from glass to glass by 0.6 to 1.2 V, depending on the layer, so only the mean of many is a prediction. A state's shares are as the DFT code divides it among the atoms, and another division would give other shares.", "zero_of_the_shifts": "The blank only adds HfO₂ to HfO₂, which should shift nothing, yet its vacuum step lies 0.21 ± 0.05 V from that of the stack with no layer, for an unknown cause. So the zero of these shifts is unsure by about that much, and those from the blank were mostly more negative than the measured ones. This layer's mean shift is negative from the blank and positive from the stack with no layer, so the calculation doesn't show which way it moves a threshold.", "threshold_shift_of_all_cells_V": {"mean": -0.007, "standard_error": 0.067, "cells": 128, "mean_from_the_stack_with_no_layer": 0.206}, "r2SCAN": {"vacuum_step_hafnia_less_silica_eV": -0.993, "slab_gap_eV": 3.481, "highest_filled_state_shares": {"O": 0.95, "Si": 0.0, "Hf": 0.05, "Sc": 0.0}, "lowest_empty_state_shares": {"O": 0.33, "Si": 0.01, "Hf": 0.11, "Sc": 0.54}, "threshold_shift_V": -0.889, "largest_force_left_eV_per_angstrom": 0.106, "dopants": {"Sc": {"effective_coordination_number": 3.87, "oxygen_bond_angstrom": 2.005, "share_of_its_oxygens_on_Si": 0.67, "share_of_its_oxygens_on_Hf": 0.53}}, "Si_O_Si_bridges": 40, "oxygens_on_one_Si": 16, "O_O_bonds": 0}, "structure_from_the_learned_potentials": {"cell_angstrom": [10.5, 10.5, 28.0], "elements": "O O Si O O O O Si O O O Si O O O Si O Si Si O O O O O O O Si O Si Si O O O Si O O Si O Si O Si O O O O Si O O Si O Si O O O O Si O O Si O O Si Si O O Si Si O Si Si O O O Hf O Hf O Hf Hf Hf Hf Hf O O O O O Hf O O O O O O O Hf O Hf O Hf O Hf O O Hf O Hf O Hf O O O Hf O O O O Hf O O O O O Hf O Hf Hf O O O Hf O Hf O O O O Hf O Hf O O O O Sc Sc O O O O O Sc O Sc", "tags": "0111011001111001111101001101100101010000011001100000110001111011000011011112221212222212111212112221222111221211112221221212112112111111222221211111111111", "positions_angstrom": [[8.967, 6.445, 8.442], [7.373, 7.011, 15.509], [0.126, 4.368, 11.563], [5.012, 6.742, 9.992], [9.405, 0.626, 8.328], [2.975, 5.724, 13.322], [9.387, 4.713, 10.553], [9.169, 3.607, 6.573], [5.308, 5.463, 5.614], [2.362, 2.094, 16.554], [5.311, 5.909, 14.288], [6.525, 5.688, 15.302], [5.59, 9.192, 10.33], [7.286, 8.563, 8.205], [1.901, 3.538, 7.855], [10.104, 10.045, 12.39], [7.292, 0.484, 9.669], [2.018, 4.352, 9.278], [8.844, 0.005, 9.693], [2.81, 9.683, 10.098], [4.008, 9.13, 7.694], [3.609, 4.71, 9.434], [6.119, 5.39, 8.046], [0.86, 5.498, 9.115], [1.176, 10.367, 12.084], [9.799, 10.084, 16.494], [3.455, 10.267, 8.69], [5.903, 3.292, 12.773], [2.443, 9.441, 11.671], [6.698, 5.622, 6.495], [3.082, 10.198, 5.532], [9.335, 0.329, 11.192], [2.336, 0.606, 7.866], [0.73, 7.312, 12.754], [7.866, 4.524, 6.148], [10.071, 3.352, 12.66], [9.377, 0.523, 6.701], [7.292, 7.122, 6.139], [1.704, 3.716, 6.252], [3.676, 7.601, 5.399], [1.979, 0.696, 6.271], [2.03, 7.824, 11.84], [5.737, 7.508, 12.312], [3.804, 6.419, 7.579], [4.608, 0.813, 9.212], [5.96, 0.695, 15.772], [5.59, 0.932, 11.662], [8.884, 2.026, 6.248], [8.414, 7.812, 9.116], [9.402, 3.874, 8.158], [4.685, 5.792, 8.77], [0.396, 0.261, 6.123], [1.455, 3.768, 10.732], [0.368, 5.813, 12.293], [2.661, 4.949, 5.689], [9.754, 5.168, 9.063], [0.123, 4.007, 5.89], [2.166, 4.622, 17.13], [5.444, 1.777, 13.018], [3.561, 9.469, 12.851], [7.578, 7.376, 10.439], [7.172, 8.71, 6.571], [10.055, 0.556, 15.147], [6.265, 1.027, 14.214], [8.358, 9.813, 6.202], [4.127, 9.036, 6.078], [3.829, 6.07, 5.996], [2.122, 2.226, 5.695], [6.038, 7.719, 10.776], [5.79, 0.278, 10.224], [5.762, 9.239, 5.905], [9.43, 8.96, 9.53], [9.253, 4.437, 17.072], [9.219, 0.458, 18.493], [4.545, 10.359, 15.942], [3.991, 9.477, 21.067], [0.49, 5.596, 22.546], [2.238, 1.64, 22.17], [2.092, 5.623, 15.156], [7.487, 4.233, 21.077], [5.732, 6.164, 18.574], [2.24, 6.893, 22.175], [9.229, 5.643, 20.595], [7.491, 8.041, 22.601], [9.227, 0.392, 20.583], [0.489, 8.039, 22.597], [5.846, 5.065, 16.786], [0.489, 4.23, 21.072], [9.481, 7.444, 16.954], [5.747, 2.213, 16.523], [2.202, 9.866, 16.852], [5.742, 8.362, 20.786], [8.1, 1.961, 18.075], [2.238, 5.642, 20.591], [4.115, 4.638, 18.814], [0.541, 3.345, 17.137], [7.486, 2.788, 22.599], [7.488, 9.479, 21.067], [9.236, 3.116, 20.783], [9.351, 5.956, 18.484], [9.238, 8.363, 20.783], [0.488, 9.478, 21.068], [7.483, 0.346, 22.541], [0.491, 9.686, 18.88], [7.631, 8.418, 16.989], [0.455, 1.743, 18.343], [9.235, 1.642, 22.169], [5.737, 3.116, 20.785], [3.899, 8.717, 17.346], [5.74, 5.645, 20.593], [9.635, 2.094, 15.612], [7.304, 4.49, 18.894], [2.303, 0.755, 18.459], [3.898, 1.96, 13.592], [3.99, 0.343, 22.54], [2.24, 3.113, 20.78], [0.489, 2.786, 22.592], [0.651, 8.513, 17.232], [5.736, 0.393, 20.581], [3.989, 8.037, 22.597], [7.127, 10.255, 16.292], [2.239, 8.363, 20.783], [7.885, 9.534, 18.786], [5.74, 6.892, 22.179], [1.112, 7.296, 14.338], [3.98, 3.326, 17.185], [5.737, 1.639, 22.17], [7.594, 6.959, 18.578], [3.727, 2.047, 18.659], [0.481, 0.345, 22.54], [7.417, 3.502, 17.168], [1.079, 0.508, 14.719], [2.32, 5.961, 18.603], [0.474, 4.484, 18.93], [3.917, 7.167, 18.791], [0.631, 7.058, 18.717], [7.486, 5.596, 22.557], [9.238, 6.893, 22.179], [3.986, 2.785, 22.599], [3.989, 4.229, 21.074], [2.236, 0.39, 20.587], [3.776, 9.789, 18.924], [3.989, 5.595, 22.549], [5.69, 7.886, 17.233], [4.048, 7.468, 13.121], [4.334, 4.228, 13.504], [10.046, 8.405, 12.45], [3.601, 4.154, 15.3], [0.561, 4.4, 15.163], [2.369, 7.228, 16.716], [7.497, 4.354, 15.078], [2.909, 0.817, 14.974], [9.353, 0.073, 13.755], [9.355, 3.717, 14.392]]}, "structure_after_r2SCAN": {"cell_angstrom": [10.5, 10.5, 28.0], "elements": "O O Si O O O O Si O O O Si O O O Si O Si Si O O O O O O O Si O Si Si O O O Si O O Si O Si O Si O O O O Si O O Si O Si O O O O Si O O Si O O Si Si O O Si Si O Si Si O O O Hf O Hf O Hf Hf Hf Hf Hf O O O O O Hf O O O O O O O Hf O Hf O Hf O Hf O O Hf O Hf O Hf O O O Hf O O O O Hf O O O O O Hf O Hf Hf O O O Hf O Hf O O O O Hf O Hf O O O O Sc Sc O O O O O Sc O Sc", "tags": "0111011001111001111101001101100101010000011001100000110001111011000011011112221212222212111212112221222111221211112221221212112112111111222221211111111111", "positions_angstrom": [[8.967, 6.445, 8.442], [7.825, 7.011, 15.527], [0.201, 4.391, 11.56], [5.017, 6.76, 9.975], [9.405, 0.626, 8.328], [3.294, 5.786, 13.333], [9.437, 4.76, 10.584], [9.169, 3.607, 6.573], [5.308, 5.463, 5.614], [2.771, 2.137, 16.524], [5.686, 5.989, 14.33], [6.917, 5.731, 15.308], [5.59, 9.211, 10.331], [7.286, 8.563, 8.205], [1.901, 3.538, 7.855], [10.188, 10.037, 12.402], [7.312, 0.468, 9.643], [2.028, 4.358, 9.266], [8.861, -0.012, 9.698], [2.843, 9.665, 10.089], [4.008, 9.13, 7.694], [3.619, 4.709, 9.421], [6.119, 5.39, 8.046], [0.86, 5.498, 9.115], [1.223, 10.394, 12.007], [10.196, 10.125, 16.494], [3.455, 10.267, 8.69], [6.204, 3.334, 12.671], [2.518, 9.491, 11.673], [6.698, 5.622, 6.495], [3.082, 10.198, 5.532], [9.321, 0.256, 11.227], [2.336, 0.606, 7.866], [0.891, 7.312, 12.804], [7.866, 4.524, 6.148], [10.201, 3.355, 12.662], [9.377, 0.523, 6.701], [7.292, 7.122, 6.139], [1.704, 3.716, 6.252], [3.676, 7.601, 5.399], [1.979, 0.696, 6.271], [2.17, 7.862, 11.887], [5.756, 7.538, 12.294], [3.804, 6.419, 7.579], [4.608, 0.813, 9.212], [6.357, 0.743, 15.705], [5.671, 0.969, 11.642], [8.884, 2.026, 6.248], [8.414, 7.812, 9.116], [9.402, 3.874, 8.158], [4.685, 5.792, 8.77], [0.396, 0.261, 6.123], [1.485, 3.758, 10.706], [0.52, 5.812, 12.329], [2.661, 4.949, 5.689], [9.754, 5.168, 9.063], [0.123, 4.007, 5.89], [2.569, 4.658, 17.129], [5.718, 1.841, 12.986], [3.623, 9.598, 12.868], [7.582, 7.393, 10.44], [7.172, 8.71, 6.571], [10.39, 0.6, 15.139], [6.597, 1.077, 14.134], [8.358, 9.813, 6.202], [4.127, 9.036, 6.078], [3.829, 6.07, 5.996], [2.122, 2.226, 5.695], [6.038, 7.736, 10.753], [5.811, 0.294, 10.209], [5.762, 9.239, 5.905], [9.452, 8.947, 9.509], [9.669, 4.493, 17.005], [9.669, 0.508, 18.482], [4.948, 10.399, 15.899], [4.443, 9.534, 21.042], [0.941, 5.653, 22.522], [2.69, 1.698, 22.145], [2.462, 5.639, 15.176], [7.938, 4.29, 21.052], [6.172, 6.231, 18.561], [2.691, 6.95, 22.15], [9.681, 5.7, 20.57], [7.943, 8.098, 22.576], [9.679, 0.45, 20.558], [0.941, 8.096, 22.572], [6.256, 5.111, 16.795], [0.94, 4.287, 21.047], [9.911, 7.494, 16.942], [6.166, 2.246, 16.485], [2.626, 9.916, 16.798], [6.194, 8.42, 20.761], [8.553, 2.014, 18.07], [2.69, 5.699, 20.566], [4.547, 4.688, 18.795], [0.954, 3.369, 17.13], [7.938, 2.845, 22.574], [7.94, 9.536, 21.042], [9.687, 3.174, 20.758], [9.775, 6.001, 18.451], [9.69, 8.42, 20.758], [0.94, 9.535, 21.043], [7.935, 0.403, 22.516], [0.942, 9.724, 18.855], [8.063, 8.482, 16.962], [0.899, 1.779, 18.339], [9.686, 1.699, 22.144], [6.189, 3.173, 20.76], [4.339, 8.767, 17.3], [6.192, 5.702, 20.568], [10.011, 2.138, 15.624], [7.764, 4.546, 18.874], [2.747, 0.796, 18.426], [4.228, 2.059, 13.661], [4.442, 0.4, 22.515], [2.692, 3.17, 20.755], [0.941, 2.843, 22.567], [1.078, 8.554, 17.207], [6.188, 0.45, 20.556], [4.441, 8.095, 22.572], [7.54, 10.305, 16.206], [2.691, 8.42, 20.758], [8.319, 9.595, 18.753], [6.192, 6.949, 22.154], [1.376, 7.282, 14.359], [4.402, 3.372, 17.153], [6.188, 1.696, 22.145], [8.03, 7.02, 18.563], [4.161, 2.093, 18.621], [0.932, 0.403, 22.515], [7.843, 3.536, 17.166], [1.4, 0.527, 14.668], [2.768, 6.012, 18.585], [0.881, 4.524, 18.907], [4.353, 7.224, 18.752], [1.073, 7.096, 18.678], [7.937, 5.653, 22.532], [9.689, 6.95, 22.154], [4.437, 2.842, 22.574], [4.441, 4.287, 21.049], [2.688, 0.448, 20.562], [4.21, 9.833, 18.882], [4.44, 5.652, 22.524], [6.131, 7.946, 17.205], [4.144, 7.614, 13.2], [4.735, 4.352, 13.499], [10.187, 8.393, 12.535], [4.007, 4.237, 15.295], [0.996, 4.362, 15.146], [2.809, 7.277, 16.663], [7.842, 4.366, 15.067], [3.241, 0.812, 14.952], [9.588, 0.113, 13.809], [9.719, 3.794, 14.443]]}, "run_times": ["melt and quench of 2 cells with the learned potential PET-MAD, 64 runs (154 atoms): 1,883 to 4,346 s each on 4 vCPUs (AMD EPYC, Intel Xeon).", "r²SCAN relaxation, 128 runs (154 atoms): 101 to 874 s each on 16 vCPUs (AMD EPYC, Intel Xeon).", "HSE06 single point, 4 runs (154 atoms): 328 to 434 s each on 16 vCPUs (AMD EPYC)."]}